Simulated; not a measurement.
{"subject": "a clean grain boundary", "material": "W (bcc)", "boundary": "Σ51 (117)[1-10] symmetric tilt boundary", "method": "Plane-wave PAW DFT in our DFT code, at 0 K, without vibrations or spin–orbit coupling. The cell is a periodic bicrystal of 116 atoms, with two equivalent boundaries about 13 Å apart. r²SCAN relaxed its atoms (to 0.01 eV/Å, from a shaken start in place of the program's test for saddles) and its third vector, with the other two held at r²SCAN's bulk lattice. The boundary's energy is the bicrystal's excess over the perfect crystal, on the same k-points in the plane. The work of separation is the energy to part one boundary into two faces in the same repeat, so it has no plastic work and no larger reconstruction. The faces are as the cut leaves them, and may keep part of the boundary. r²SCAN relaxed the faces on a coarser mesh, and their energy is on the bicrystal's. The values in PBEsol and RPBE are single points on r²SCAN's structures, scaled evenly to each method's own bulk volume. The bicrystal's mesh has 56 k-points, a Gaussian smearing of 0.15 eV is extrapolated to none, and the smooth cutoff's middle is 450 eV in r²SCAN, 450 eV in PBEsol and 450 eV in RPBE. The search for lower electronic states was on for these energies.", "search": "Potentials only proposed the structures. 2,611 trials, many with annealing, varied the grains' slide and the boundary's number of atoms, in repeats of up to 2 coincidence cells. Most ran on the learned potential NEP89, and the learned potential PET-MAD ranked the best. The first two searches, which were independent, ended on the same energy. r²SCAN relaxed 4 candidates, and this is the lowest that ended soundly, or the simplest within 0.003 J/m² plus 0.7% of it. The cut is the weakest that the potential found among 100 flat and wavy ones, with the two weakest compared in r²SCAN.", "lab_check": "This sort missed its lab check, of clean boundaries in metals. The median of three of our higher-energy boundaries stood for a polycrystal. The energies were measured hot, and ours are at 0 K. Works of separation are unchecked.", "our_tests": "These are of samples from all our crystals. Of 62 boundaries searched again, about three times as long and from other seeds, 4 fell by 3 to 5% in energy and no other by over 1%. In 30, grains 1.7 times as thick changed the energy by 1.3% on average (at most 6.5%), and the excess volume by 0.03 Å (10% of its mean). Relaxing 13 again, with no symmetry and the program's own tolerances and test for saddles, left 12 within 0.5%, while one grain of the other transformed. On six, VASP's r²SCAN was within 3% of our DFT code's in the work of separation, and in the energy within 4%, or 0.003 J/m² for a twin of 0.02.", "geometry": {"relation": "The upper grain is the lower one turned by 180° about the boundary's normal.", "disorientation_deg": 22.8, "lower_grain's_directions": {"x": "[1-10]", "y": "[77-2]"}, "r²SCAN_lattice_constants_A": [3.169, 3.169, 3.169], "in_series": ["symmetric tilt about [1-10], at 22.8° (the tilt angle, which is 0° on (001))"]}, "boundary_energy_J_m2": {"r²SCAN": 2.702, "PBEsol": 2.597, "RPBE": 2.407}, "work_of_separation_J_m2": {"r²SCAN": 5.68, "PBEsol": 5.86, "RPBE": 4.94}, "agreement": "The methods agree on the sign of the boundary's energy, and span 11% of r²SCAN's value. The methods agree on the sign of the work of separation, and span 16% of r²SCAN's value.", "r²SCAN_plain_faces": {"about": "r²SCAN relaxed the perfect crystal's slab, 14 Å thick or more and in its smallest repeat, at the flat cut on this plane that the potential found weakest. Where the grains' planes differ, it's the mean of their two slabs. The work to those faces is the work of that cleaving less the boundary's energy.", "work_of_cleaving_the_perfect_crystal_J_m2": 8.36, "work_of_separation_to_those_faces_J_m2": 5.66}, "r²SCAN_form": {"about": "A bond joins atoms within 3.83 Å. An atom is disturbed if its nearest shells, of twelve or more atoms, lie, as a root mean square, over a tenth of the shortest bond from their places in either grain. A hole's radius is the distance from its middle to the nearest nucleus. Counts are for one boundary.", "excess_volume_A3_per_A2": 0.32, "repeat_in_coincidence_cells": 1, "repeat's_area_A2": 71.7, "the_boundary's_plane_is": "a glide plane", "disturbed_atoms_per_nm2": 30.7, "net_bonds_missing_per_nm2": 16.7, "bonds_cut_in_separation_per_nm2": 47.4, "shortest_distances_A": {"bicrystal": {"W–W": 2.6}, "bulk": {"W–W": 2.74}}, "roomiest_hole's_radius_A": {"bicrystal": 2.27, "bulk": 1.77}}, "r²SCAN_sites": {"about": "The 12 most disturbed of the boundary's unlike sites, and then the bulk's.", "columns": ["element", "height_over_the_boundary_A", "in_each_repeat", "bonds", "shortest_bond_A", "mean_bond_A", "voronoi_volume_A3", "bader_charge_e"], "rows": [["W", 0.68, 2, 11, 2.6, 2.77, 15.2, -0.2], ["W", 0.69, 2, 11, 2.62, 2.79, 15.7, -0.2], ["W", 1.41, 2, 13, 2.67, 3.08, 20.0, 0.08], ["W", 1.35, 2, 13, 2.62, 3.05, 19.3, 0.1], ["W", 0.8, 2, 14, 2.75, 3.03, 17.9, -0.02], ["W", 0.79, 2, 14, 2.7, 2.98, 17.1, 0.02], ["W", 2.07, 2, 13, 2.63, 2.89, 16.0, 0.05], ["W", 2.1, 2, 13, 2.66, 2.91, 16.5, 0.06], ["W", 0.8, 2, 14, 2.65, 2.92, 15.8, 0.02], ["W", 3.0, 2, 13, 2.66, 2.93, 16.6, -0.03], ["W", 2.94, 2, 13, 2.63, 2.91, 16.3, -0.04], ["W", 2.36, 2, 14, 2.6, 2.93, 15.9, 0.0], ["W", "bulk", null, 14, 2.74, 2.93, 15.9, 0.0]]}, "r²SCAN_other_forms": [{"repeat_in_coincidence_cells": 2, "boundary_energy_J_m2": 2.715, "excess_volume_A3_per_A2": 0.27}, {"repeat_in_coincidence_cells": 1, "boundary_energy_J_m2": 2.725, "excess_volume_A3_per_A2": 0.32}], "r²SCAN_structure": {"about": "The relaxed bicrystal, in Cartesian Å. One boundary lies at z = 13.19, and the other at about 0.", "cell": [[4.482, 0.0, 0.0], [2.241, 16.003, 0.0], [0.0, 0.0, 26.378]], "atoms": ["W 4.48 12.65 0.68", "W 4.48 5.79 0.69", "W 2.24 8.05 0.79", "W 2.24 14.88 0.80", "W 2.24 1.11 0.80", "W 4.48 10.12 1.35", "W 4.48 3.22 1.41", "W 2.24 12.34 2.07", "W 2.24 5.46 2.10", "W 4.48 14.64 2.36", "W 4.48 7.71 2.48", "W 4.48 0.82 2.60", "W 2.24 9.86 2.94", "W 2.24 2.96 3.00", "W 4.48 12.05 3.54", "W 4.48 5.15 3.60", "W 2.24 14.30 3.90", "W 2.24 7.37 4.03", "W 2.24 0.50 4.21", "W 4.48 9.55 4.52", "W 4.48 2.65 4.62", "W 2.24 11.76 5.03", "W 2.24 4.85 5.11", "W 4.48 13.97 5.44", "W 4.48 7.05 5.58", "W 4.48 0.16 5.82", "W 2.24 9.25 6.06", "W 2.24 2.35 6.18", "W 4.48 11.45 6.55", "W 4.48 4.55 6.64", "W 2.24 13.65 7.01", "W 2.24 6.75 7.13", "W 4.48 15.84 7.37", "W 4.48 8.95 7.61", "W 4.48 2.03 7.75", "W 2.24 11.15 8.08", "W 2.24 4.25 8.16", "W 4.48 13.35 8.57", "W 4.48 6.45 8.67", "W 2.24 15.50 8.98", "W 2.24 8.63 9.16", "W 2.24 1.70 9.29", "W 4.48 10.86 9.59", "W 4.48 3.96 9.65", "W 2.24 13.04 10.19", "W 2.24 6.15 10.25", "W 4.48 15.18 10.59", "W 4.48 8.29 10.71", "W 4.48 1.36 10.83", "W 2.24 10.54 11.09", "W 2.24 3.66 11.12", "W 4.48 12.79 11.78", "W 4.48 5.89 11.84", "W 2.24 14.89 12.39", "W 2.24 1.13 12.39", "W 2.24 7.96 12.40", "W 4.48 10.21 12.50", "W 4.48 3.35 12.51", "W 2.24 3.35 13.87", "W 2.24 10.21 13.88", "W 4.48 7.96 13.98", "W 4.48 1.13 13.99", "W 4.48 14.89 13.99", "W 2.24 5.89 14.53", "W 2.24 12.79 14.60", "W 4.48 3.66 15.26", "W 4.48 10.54 15.29", "W 2.24 1.36 15.54", "W 2.24 8.29 15.67", "W 2.24 15.18 15.79", "W 4.48 6.15 16.12", "W 4.48 13.04 16.19", "W 2.24 3.96 16.73", "W 2.24 10.86 16.79", "W 4.48 1.70 17.09", "W 4.48 8.63 17.22", "W 4.48 15.50 17.40", "W 2.24 6.45 17.71", "W 2.24 13.35 17.81", "W 4.48 4.25 18.22", "W 4.48 11.15 18.30", "W 2.24 2.03 18.62", "W 2.24 8.95 18.77", "W 2.24 15.84 19.00", "W 4.48 6.75 19.25", "W 4.48 13.65 19.37", "W 2.24 4.55 19.74", "W 2.24 11.45 19.83", "W 4.48 2.35 20.20", "W 4.48 9.25 20.32", "W 2.24 0.16 20.56", "W 2.24 7.05 20.80", "W 2.24 13.97 20.94", "W 4.48 4.85 21.27", "W 4.48 11.76 21.35", "W 2.24 2.65 21.76", "W 2.24 9.55 21.86", "W 4.48 0.50 22.17", "W 4.48 7.37 22.35", "W 4.48 14.30 22.48", "W 2.24 5.15 22.78", "W 2.24 12.05 22.84", "W 4.48 2.96 23.38", "W 4.48 9.86 23.44", "W 2.24 0.82 23.78", "W 2.24 7.71 23.90", "W 2.24 14.64 24.02", "W 4.48 5.46 24.28", "W 4.48 12.34 24.31", "W 2.24 3.22 24.97", "W 2.24 10.12 25.03", "W 4.48 1.11 25.58", "W 4.48 14.88 25.58", "W 4.48 8.05 25.59", "W 2.24 5.79 25.69", "W 2.24 12.65 25.69"]}, "run_times": ["search for the boundary's low forms, on the learned potential NEP89 (in LAMMPS) and the learned potential PET-MAD, 2 runs: 925 to 1,286 s each on 16 vCPUs (AMD EPYC).", "r²SCAN relaxation of the bulk, in our DFT code (1 atoms): 18 s on 16 vCPUs (AMD EPYC).", "r²SCAN relaxation of one form of the boundary, with single points of it and of the perfect crystal, in our DFT code, 3 runs (116 to 118 atoms): 344 to 431 s each on 16 vCPUs (AMD EPYC).", "r²SCAN relaxation of one form of the boundary, with single points of it and of the perfect crystal, in our DFT code (234 atoms): 751 s on 32 vCPUs (AMD EPYC).", "r²SCAN single points of the bicrystal and the perfect crystal, in our DFT code, 2 runs (116 atoms): 2,009 to 2,193 s each on 32 vCPUs (Intel Xeon).", "search for the weakest cut, on the learned potential PET-MAD (116 atoms): 70 s on 16 vCPUs (Intel Xeon).", "r²SCAN relaxation and single point of the cleaved cell, in our DFT code, 2 runs (116 atoms): 7,951 to 9,611 s each on 32 vCPUs (AMD EPYC 9755, Intel Xeon).", "PBEsol relaxation of the bulk, in our DFT code (1 atoms): 13 s on 16 vCPUs (AMD EPYC).", "PBEsol single points of the bicrystal and the perfect crystal, in our DFT code (116 atoms): 2,151 s on 16 vCPUs (Intel Xeon).", "PBEsol single point of the cleaved cell, in our DFT code (116 atoms): 1,336 s on 32 vCPUs (Intel Xeon).", "RPBE relaxation of the bulk, in our DFT code (1 atoms): 14 s on 16 vCPUs (AMD EPYC).", "RPBE single points of the bicrystal and the perfect crystal, in our DFT code (116 atoms): 1,584 s on 16 vCPUs (AMD EPYC 9755).", "RPBE single point of the cleaved cell, in our DFT code (116 atoms): 1,585 s on 32 vCPUs (Intel Xeon).", "r²SCAN single points of the bicrystal and the perfect crystal, in our DFT code, in which at least one calculation stopped for want of memory: 3,426 s on 32 vCPUs (Intel Xeon).", "r²SCAN single points of the bicrystal and the perfect crystal, in our DFT code (234 atoms): 154 s on one H100.", "search for the perfect crystal's weakest flat cut, on the learned potential PET-MAD (64 atoms): 23 s on 8 vCPUs (AMD EPYC).", "r²SCAN relaxation and single point of the cleaved cell, in our DFT code (64 atoms): 4,656 s on 16 vCPUs (Intel Xeon)."]}